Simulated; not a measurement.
{"formula": "ZrCu4", "space_group": "I4/m", "property": "optical response and colour of a metal", "method": {"name": "r²SCAN", "program": "dft", "known_error": "In our tests on 21 metals, its reflectance near 633 nm missed the measured one by 4 percentage points in the median, but by 19 to 28 in copper, TiN and AuAl₂, and in an earlier test by 38 in VN."}, "notes": ["The spectrum is that of independent particles, without local fields or spin–orbit coupling. The free electrons' damping isn't calculated, but taken as 0.1 eV. The transitions between bands are smeared by 0.1 eV, and their lifetimes, which would smooth peaks and dips, are left out.", "A reflectance is a flat surface's at normal incidence, and the colour is that of its mirror reflection in daylight. They and ε are means over polarisations. The film is free-standing and has that mean ε, and the sunlight is AM1.5G. The sphere is far smaller than the wavelength, and a value for a range is a mean over photon energy.", "r²SCAN puts the filled d bands of Cu too high, so any transitions from them begin too low, in a true metal by some tenths of an eV.", "The lowest plasmon is taken as the first energy at which ε₁ rises through zero with an ε₂ under 2, or under 5 if that zero is sharp. The strongest peak of energy loss can lie far higher. Over 8 eV ε₁ often grazes zero, so the plasmon can be many eV wide, and another zero could have counted. Its energy hasn't been tested against measurement."], "caution": "The crystal's structure or ground state is in some doubt; see the notes after the results.", "values": {"unscreened_plasma_energy_of_free_electrons_eV": 4.05, "least_unscreened_plasma_energy_over_polarisations_eV": 3.68, "polarisation_of_plasmon_and_onset": "along c", "lowest_plasmon_eV": 14.35, "interband_onset_eV": null, "reflectance_percent": {"450 nm": 50, "550 nm": 53, "633 nm": 56, "650 nm": 57}, "permittivity_at_633_nm": {"ε1": -1.8, "ε2": 22}, "interband_ε2": {"0.5 eV": 35, "0.75 eV": 40, "1 eV": 41, "1.25 eV": 32, "1.5 eV": 23, "2 eV": 21, "3 eV": 13, "5 eV": 11}, "plasmonic_quality_−ε1/ε2_at_633_nm": 0.08, "colour_CIELAB": {"L*": 78, "a*": 2, "b*": 3, "C*": 3}, "sunlight_absorbed_by_an_opaque_piece_percent": 42, "daylight_through_a_10_nm_film_percent": 24, "width_of_hyperbolic_range_eV": 0.0, "absorption_of_a_small_sphere_in_water_um2_per_um3": {"400 to 700 nm": 16, "700 to 1350 nm": 4.9}, "mean_interband_ε2_from_800_to_2500_nm": 34}, "structure": {"cell": {"a": 5.791, "c": 4.053}, "sites": [["Zr", "2a", 0, 0, 0], ["Cu", "8h", 0.1955, 0.4253, 0]], "relaxed_in": "r²SCAN", "starting_structure": "a calculated one from the Alexandria database"}, "ground_state": {"method": "r²SCAN", "program": "dft", "energy_above_hull_meV_per_atom": 72, "magnetic_order": "none"}, "notes_on_the_results": {"notes": ["The free electrons' plasma energy is 4.05 eV (3.7 across c and 4.7 along c). The plasmon is given for light polarised along c, where the crystal conducts best. That polarisation's ε₁ first rises through zero at 2.08 eV, but with an ε₂ of 15 that is too damped to count as a plasmon. The lowest zero that is sharp, or has little loss, is the plasmon at 14.35 eV.", "Up to 8 eV, the mean ε₂ of the transitions between bands has a local peak of 40 at 1.0 eV. For light polarised along c, the ε₂ of the transitions between bands is already over 1 at 0.3 eV, the lowest energy that is looked at, so no onset is given. A clear window, in which it stays under 1 just above the plasmon, is looked for only where the plasmon lies under 5 eV.", "At 633 nm, depending on the polarisation, it reflects 59% across c and 50% along c, a contrast of 10 points by the unrounded values.", "The absorption of a small sphere of it in water has no strong, clear peak between 0.5 and 5 eV, but rises to 51 μm² per μm³ by 5 eV. The sphere's plasmon needs ε₁ near −3.5 and a small ε₂.", "From 2.36 eV to 3.52 eV, ε₁ is negative for one polarisation and positive for another, and that is the widest of several such stretches. But to count as hyperbolic it has to be larger in size than ε₂ in both, and no such range is 0.05 eV wide. Within that stretch it comes nearest at 2.87 eV, where ε is −2.4 + 14i across c and 2.1 + 12i along c.", "The remaining notes are on the crystal's structure and ground state.", "Another structure of this formula, one built by analogy with a form of TiCu₄, in space group Pnma, lies 12 meV per atom below the crystal."]}, "run_times": {"this_property": ["r²SCAN single point with independent-particle optics (5 atoms, 864 k-points, 432-point k-mesh for the optics, 72 bands, k·p interpolation between the k-points): 34 s on 4 vCPUs (Intel Xeon)."]}}